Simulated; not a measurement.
{"formula": "TiTaN2", "space_group": "P4/mmm", "property": "dilute substitutional solute", "of": {"solute": "O", "on_the_site_of": "N"}, "method": {"name": "r²SCAN supercell, relaxed in a fixed cell and corrected for its strain", "program": "dft", "known_error": "In pure non-magnetic metals, plain r²SCAN missed 22 measured heats of solution by 0.13 eV on average and up to 0.5, 32 changes of volume by 0.6 Å³ and up to 3.8, with transition metals' the worst, and 18 bindings with a vacancy by 0.07 eV and up to 0.2, and all three heats at saturation were 0.3 to 0.7 eV too high; no compound was checked."}, "notes": ["One atom of O took the place of one of N in a supercell of 72 atoms that repeats every 9.6 Å, and the atoms were relaxed in the fixed cell. Each of two unlike sites was calculated.", "No site between the atoms was calculated. Each relaxation kept its starting symmetry, so a lower form with less would have been missed. Zero-point motion and the entropy of vibrations are left out.", "An element's sites are numbered in the order in which the structure lists them.", "The values leave out spin–orbit coupling."], "structure": {"cell": {"a": 3.061, "c": 4.31}, "sites": [["Ti", "1a", 0, 0, 0], ["Ta", "1d", 0.5, 0.5, 0.5], ["N", "1b", 0, 0, 0.5], ["N", "1c", 0.5, 0.5, 0]], "relaxed_in": "r²SCAN", "starting_structure": "an ordered model of a disordered alloy, made by putting other elements into a structure from the Materials Project or the Crystallography Open Database and relaxing it with the learned potential PET-OMat"}, "values": {"replaces": "N", "site": ["N", "1c", 0.5, 0.5, 0], "heat_of_solution_from_its_element_eV": -3.86, "chemical_potential_of_the_replaced_atom_for_that_heat_from_its_element_eV": -2.33, "heat_of_solution_at_saturation_eV": 0.38, "change_of_volume_Å3_per_solute_atom": 1.5}, "ground_state": {"method": "r²SCAN", "program": "dft", "energy_above_hull_meV_per_atom": 154, "magnetic_order": "none"}, "notes_on_the_results": {"notes": ["Its heat of solution on N2 is −3.86 eV, counted from O₂ molecules, so dissolving it gives off heat. That is for the growth of the host that favours the solute most, with a chemical potential, counted from the element at 0 K, of −2.33 eV for N, in equilibrium with solid TiN from the Materials Project and solid Ta₂N from the Materials Project. It would be −3.54 eV on N1. At saturation the heat on N2 is 0.38 eV, with chemical potentials, counted from the elements at 0 K, of −4.24 eV for O and −2.33 eV for N, in equilibrium with solid TiN from the Materials Project, solid Ta₂N from the Materials Project and solid Ti₂TaO₆ (structure by analogy). That heat depends on how stable solid Ti₂TaO₆ really is, for which only a predicted structure was used. The higher that is, the less dissolves there. The other elements' sites weren't calculated, and may be cheaper. The host lies 154 meV per atom above its competing phases, which set the chemical potentials. Its own atoms' are on average that much higher, and one element's may be several times that, which would shift the heats.", "Relaxing moves the nearest atoms: 2 Ta by 0.15 Å outwards on average; 4 Ti by 0.14 Å outwards on average. By the cell's stress and the host's bulk modulus, each atom of O would swell the crystal by 1.5 Å³, or 14% of a mean atom's volume. No moment was put on the solute."]}, "run_times": {"this_property": ["Choice of a supercell: 3 s on 16 vCPUs (AMD EPYC).", "r²SCAN single point, 9 runs: from 15 s (4 atoms, 3,888 k-points) to 3.8 min (72 atoms, 6×6×6 k-mesh) on 16 vCPUs (AMD EPYC), summing to 16 min.", "r²SCAN relaxation in a fixed cell, 4 runs (72 atoms, 3×3×3 k-mesh): from 61 s to 89 s (both of those: 7 steps) on 16 vCPUs (AMD EPYC), summing to 5.0 min.", "Together these used 5.7 vCPU-hours.", "Its runs, timed or not, include those on the perfect crystal, but not any shared ones behind its elements' energies and its competing phases."]}}